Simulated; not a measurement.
{"formula": "Na2IrO3", "space_group": "C2/m", "property": "relaxed structure and ground state", "method": {"name": "PBE", "program": "dft", "in_general": "The crystal is relaxed with density functional theory in a plane-wave PAW code, using PBE, a GGA functional, with spin. DFT starts from a learned potential's guess (PET-MAD or PET-OMat) where that lies near the starting structure, and from the starting structure too where the guess goes far. A few collinear magnetic orders are tried wherever a moment survives, and the relaxation keeps the starting symmetry unless such an order lowers it. All this is at 0 K, for perfectly ordered crystals, without zero-point energy, spin–orbit coupling, a Hubbard U or long-range dispersion forces.", "caveats": ["The ground state's runs didn't search the filling of the open d or f shell, so a state of lower energy, perhaps with a gap, may have been missed."]}, "caution": "Some of these results are doubtful; see the notes after them.", "values": {"volume_Å3_per_atom": 11.72, "density_g_per_cm3": 6.76, "formation_energy_eV_per_atom": -1.189, "band_gap_eV": 0.0, "magnetic_order": "antiferromagnetic", "net_spin_moment_μB_per_formula_unit": 0.0, "largest_atomic_spin_moment_μB": 0.45}, "structure": {"cell": {"a": 5.533, "b": 9.564, "c": 5.641, "beta": 109.55}, "sites": [["Na", "2a", 0, 0, 0], ["Na", "2d", 0, 0.5, 0.5], ["Na", "4g", 0, 0.3393, 0], ["Ir", "4h", 0, 0.1669, 0.5], ["O", "4i", 0.2009, 0, 0.7058], ["O", "8j", 0.2457, 0.1854, 0.2972]], "relaxed_in": "PBE", "starting_structure": "a calculated one from the Materials Project", "before_relaxation": {"space_group": "C2/m", "cell": {"a": 5.477, "b": 9.47, "c": 5.533, "beta": 109.67}, "sites": [["Na", "2a", 0, 0, 0], ["Na", "2d", 0, 0.5, 0.5], ["Na", "4g", 0, 0.3405, 0], ["Ir", "4h", 0, 0.1669, 0.5], ["O", "4i", 0.204, 0, 0.709], ["O", "8j", 0.2453, 0.1843, 0.2928]]}}, "notes_on_the_results": {"notes": ["Relaxed Na₂IrO₃: space group C2/m, 12 atoms in the primitive cell, 11.72 Å³ per atom, 6.76 g/cm³", "Neighbours: Na1 has 6 O (2 at 2.29 and 4 at 2.51 Å) [NaO₆ octahedron, angles 79 to 101°]. Na2 has 6 O (4 at 2.31 and 2 at 2.32 Å) [NaO₆ octahedron, angles 80 to 100°]. Na3 has 6 O (2 at 2.30, 2 at 2.45 and 2 at 2.54 Å) [NaO₆ octahedron, uneven bonds, angles 77 to 102°]. Ir has 6 O (2 at 2.05, 2 at 2.06 and 2 at 2.07 Å) [IrO₆ octahedron, angles 78 to 95°]. O1 has 2 Ir at 2.07 Å (101° apart) and 4 Na (1 at 2.29, 1 at 2.32 and 2 at 2.45 Å). O2 has 2 Ir at 2.05 and 2.06 Å (102° apart) and 4 Na at 2.30 to 2.54 Å. The shortest Na–Na distance is 3.07 Å, Na–Ir 3.19 Å and Ir–Ir 3.19 Å.", "Formation energy: −1.189 eV per atom, from bcc Na (space group Im-3m), fcc Ir (space group Fm-3m) and O₂ molecules.", "Magnetism: undecided, since the lowest states are too close to rank with confidence. One has a net moment of 1.0 μB per formula unit, and the results here are for another, which is antiferromagnetic, with no net moment. Spins are parallel out to 5.53 Å, and opposed in all of the Ir–Ir pairs at 5.62 Å and in all at 5.64 Å. The spins form alternating (001) layers, 5.3 Å apart. The moments within atomic spheres, whose radii are about 0.4 of each atom's shortest bond and so grow with it, are Ir ±0.45, O1 ±0.10, O2 ±0.11 μB.", "This is the lowest state found from 14 collinear starts. On the structure relaxed from parallel spins, rougher runs with fewer k-points give the states these energies in meV per Ir, by the share of Ir–Ir pairs that are opposed: this order (none at 3.19 Å and all at 5.62 Å), −0.5; parallel, 0; 1/3 at 3.19 Å and all at 5.62 Å, +22; 1/3 at 3.19 Å and none at 5.62 Å, +23. With the full k-points, and relaxed only where that promised a gain, this state lies 1.0 meV per Ir below parallel spins. Relaxing this order promised next to no gain, so its structure is the one to which the parallel start relaxed. The list leaves out further states, from +24 up.", "Band gap (PBE): none, or under 0.05 eV, as the valence and conduction bands touch or nearly do. They are at most 0.02 eV apart, and the search goes no further. The density of states at the Fermi level, averaged over about 0.1 eV, is 0.43 per eV per atom."]}, "run_times": {"this_calculation": ["PBE single point, 9 runs (12 atoms): from 5 s (135 k-points, light settings) to 9 s (180 k-points, spin-polarised, light settings) on 4 vCPUs (AMD EPYC), summing to 68 s.", "PBE single point, 13 runs (spin-polarised): from 4 s (24 atoms, 81 k-points, light settings) to 20 s (24 atoms, 324 k-points) on 16 vCPUs (AMD EPYC), summing to 1.9 min.", "PBE relaxation (12 atoms, 288 k-points, spin-polarised, 7 steps): 12 s on 16 vCPUs (AMD EPYC).", "PBE single point (12 atoms, 135 k-points, spin-polarised, light settings): 49 s on 4 vCPUs (AMD EPYC).", "PBE single point (12 atoms, 135 k-points, spin-polarised, light settings): 23 s on 16 vCPUs (AMD EPYC).", "PBE single point with band energies (24 atoms, 324 k-points, bands at 247 k-points, spin-polarised): 39 s on 16 vCPUs (AMD EPYC).", "Together these used 57 vCPU-minutes."]}}